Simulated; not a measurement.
{"material": "amorphous Si₈₉Mg₁₁ oxide", "nominal_atomic_percent": {"Mg": 3.81, "O": 65.4, "Si": 30.8}, "how_its_cells_were_made": "The learned potential PET-MAD-S 1.6 cooled 6 melts of about 101 atoms (starting temperature 4300 to 4500 K) at 95 to 99 K/ps, with its pressure corrected to DFT's, to 45% of their starting temperature, and then to 300 K in a few ps. VASP, in r²SCAN+rVV10 without spin, then relaxed each glass's atoms and volume at 0 K. Springs kept the hot anions from pairing. So fast a quench leaves more disorder than a real glass has, and the composition may really crystallise or unmix.", "cell": "Number 5 of 6. One cell's values scatter about the glass's.", "atoms_in_the_cell": {"Mg": 4, "O": 66, "Si": 31}, "structure": {"method": "A learned potential's quench, last relaxed in r²SCAN+rVV10 by our DFT code.", "cubic_cell_side_angstrom": 11.393, "positions_angstrom": {"Mg": [[4.11, 7.94, 6.36], [11.04, 3.46, 1.37], [2.39, 3.95, 0.11], [6.42, 7.4, 4.01]], "O": [[0.49, 1.57, 2.36], [10.7, 0.18, 9.52], [4.7, 8.42, 4.59], [8.73, 6.75, 10.26], [7.57, 5.59, 8.22], [9.31, 3.03, 2.07], [5.15, 4.85, 9.07], [6.76, 3.66, 1.57], [2.91, 0.28, 5.68], [1.21, 4.91, 4.64], [4.21, 8.75, 10.76], [9.84, 0.37, 0.63], [6.88, 0.86, 9.87], [4.38, 10.89, 3.62], [0.11, 2.56, 8.74], [4.57, 3.79, 3.34], [3.76, 8.88, 2.03], [4.38, 4.72, 0.94], [4.37, 0.67, 10.46], [9.76, 0.56, 3.36], [3.57, 4.13, 7.19], [7.6, 1.13, 1.98], [6.23, 9.14, 2.77], [0.71, 5.16, 8.64], [10.05, 5.53, 5.0], [7.4, 7.93, 0.79], [10.95, 9.51, 11.18], [8.57, 10.25, 10.22], [6.65, 5.5, 11.2], [5.66, 2.96, 10.84], [4.97, 2.3, 8.48], [1.57, 7.52, 4.56], [10.85, 3.0, 4.32], [0.47, 7.57, 9.69], [2.68, 1.8, 0.74], [1.05, 7.35, 7.12], [2.67, 10.64, 0.44], [5.01, 1.73, 4.88], [10.5, 8.11, 5.52], [0.43, 0.64, 4.89], [5.66, 4.23, 5.58], [1.84, 8.21, 0.4], [0.93, 0.43, 7.45], [5.29, 6.32, 7.01], [0.37, 3.93, 11.01], [11.01, 7.06, 0.79], [1.79, 0.79, 9.87], [10.95, 5.11, 2.6], [2.86, 1.59, 3.41], [3.99, 8.73, 8.05], [7.96, 7.27, 5.05], [1.73, 3.71, 1.96], [6.08, 9.89, 9.23], [6.48, 10.37, 0.39], [2.96, 3.54, 9.76], [3.48, 6.03, 5.43], [9.71, 4.42, 9.37], [1.21, 9.71, 5.91], [3.0, 5.94, 2.89], [5.9, 7.37, 9.33], [8.8, 5.81, 1.31], [9.83, 7.4, 3.16], [10.04, 6.64, 8.01], [8.53, 10.03, 2.02], [7.17, 2.9, 3.89], [5.67, 6.15, 2.82]], "Si": [[5.65, 3.14, 4.37], [9.49, 7.08, 4.75], [10.15, 6.4, 1.96], [7.17, 9.37, 1.46], [7.85, 6.51, 0.2], [4.49, 5.06, 6.27], [3.16, 9.11, 0.54], [2.02, 2.17, 2.19], [2.27, 6.08, 4.31], [0.24, 6.68, 8.36], [1.36, 11.32, 6.0], [0.54, 1.02, 8.9], [4.08, 3.67, 8.68], [3.8, 0.77, 4.42], [4.67, 9.35, 3.27], [0.68, 8.19, 5.77], [8.95, 0.22, 1.99], [2.88, 0.62, 11.03], [6.04, 6.04, 8.48], [7.8, 2.72, 2.37], [7.01, 10.68, 10.26], [8.99, 5.83, 8.95], [0.35, 8.11, 11.2], [4.95, 8.71, 9.3], [11.08, 4.6, 4.19], [10.02, 10.77, 10.74], [5.87, 4.22, 0.39], [11.3, 3.99, 9.47], [4.44, 5.22, 2.54], [11.03, 1.46, 3.77], [5.49, 1.68, 9.88]]}}, "density": {"method": "The volume that VASP's r²SCAN+rVV10 gave after the learned potential's quench.", "known_error": "It was 4% from the measured density (root mean square) in 45 oxide glasses and dense films.", "g_per_cm3": 2.27}, "thermal_conductivity": {"method": "Calculated by the harmonic theory of Allen and Feldman, in r²SCAN+rVV10 without spin, by our plane-wave PAW DFT code. That relaxed the cell's atoms again at its volume, to 0.003 eV/Å, and found its force constants by perturbation theory, at 500 eV and Γ. They were interpolated to 4×4×4 wavevectors, with the long-ranged forces of the Born charges. A mode's diffusivity sums its couplings to the others by the heat flux, and we gave that sum's delta function a Gaussian's standard deviation of 1.4 meV, which is four spacings of the lower half of the modes. The modes have Bose–Einstein statistics, and the structure is frozen at every temperature. Anharmonicity, the long free paths of sound waves, any electrons' heat and a film's interfaces are left out.", "known_error": "It usually reads low, and it failed its check on films. For about 55 bulk oxide glasses at room temperature, it gave a median 0.8 of the measured value, and 0.65 to 1.1 for eight in ten. About a quarter of those were measured as diffusivities, which we multiplied by our own heat capacities. For 19 oxide and nitride films the median was 0.8 too, but that range was 0.5 to 1.6, and it predicted the changes between one laboratory's films no better than assuming none. In–Zn and In–Ga–Zn oxides read 0.45 to 0.75, and no oxide of Hf or Zr could be checked. Other temperatures are nearly unchecked, and the cold values can be much lower still, as Si₃N₄'s was at 100 K.", "at_300_k_w_per_m_k": 1.01, "along_x_y_and_z_at_300_k_w_per_m_k": [1.01, 1.11, 0.901], "by_temperature_w_per_m_k": {"100 K": 0.505, "150 K": 0.702, "200 K": 0.838, "250 K": 0.934, "300 K": 1.01, "400 K": 1.1, "500 K": 1.16, "600 K": 1.2}}, "dielectric_response": {"method": "Perturbation theory in r²SCAN+rVV10 by our DFT code, on a shifted 2×2×2 mesh, with the ions' part from the harmonic modes at Γ. One soft mode can dominate that part in a cell.", "known_error": "These weren't themselves checked against measurements. In 356 oxide cells both constants were a median 2% above those of a method in VASP, whose static constant erred by about 25% against measured oxides. That one was 1.6 to 1.8 times too high for five of nine films with much La or Zr, and only 0.4 to 0.6 of the four highest measured constants, those of Nb₂O₅, SrTa₂O₆, LaLuO₃ and a bismuth borate.", "electronic_dielectric_constant": 2.19, "static_dielectric_constant": 4.3, "mean_born_charges_e": {"Mg": 1.98, "O": -1.63, "Si": 3.22}}, "run_times": ["r²SCAN+rVV10 relaxation, perturbation theory with a field and Allen–Feldman sums in our DFT code (101 atoms): 398 s on 16 vCPUs (AMD EPYC)."]}